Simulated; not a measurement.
{"formula": "SnAsN", "space_group": "P2_1/c", "property": "orbital make-up of the electronic states", "method": {"name": "r²SCAN+rVV10, with Löwdin's projections of the states", "program": "our DFT code", "known_error": "In our tests on 61 crystals, our DFT code and VASP agreed within 0.05 eV on a centre and 1 point on a share nine times in ten, but another choice of orbitals often changes a share by 10 to 60% of itself, and typically moves a centre by 0.1 eV, or by 0.3 for an early metal's d and 0.7 for a metal's p."}, "notes": ["Our DFT code projects the states on free atoms' orbitals, made orthogonal by Löwdin's method, and our own script averages over energy, so counts and shares are approximate.", "A shell's centre is the mean energy of the middle 80% of its filled states, over all its element's atoms, and its marks are the means around their 10% and 90% points. Its count includes its share of the bonds, so a formally empty shell has one too.", "Energies are from the Fermi level, and states are counted down to −12 eV, or −17 for Sn 5s and As 4s. A shell may have gaps between its marks, so its centre is a mean and needn't be a level. Weight in a distant band can pull a mark far out, and the centre too.", "Densities of states are of both spins, and are converged to about 5%, except beside narrow peaks and in dips. Those at the Fermi level are averaged over about 0.1 eV, so beside a steep edge they take in its tail.", "The rest of the states lies in shells that aren't named, such as most elements' outer s, or in no orbital, as between the atoms.", "These states are calculated without spin–orbit coupling, which would split Sn 5p."], "caution": "Some of these results are doubtful; see the notes after them.", "structure": {"cell": {"a": 9.722, "b": 3.973, "c": 7.932, "beta": 100.54}, "sites": [["Sn", "4e", 0.1193, 0.2502, 0.4016], ["As", "4e", 0.1688, 0.7493, 0.163], ["N", "4e", 0.4785, 0.0966, 0.4533]], "relaxed_in": "r²SCAN+rVV10", "starting_structure": "a calculated one from the Alexandria database"}, "values": {"filled_shells": {"Sn 5s": {"electrons_per_atom": 1.6, "centre_eV": -6.82, "lower_mark_eV": -11.4, "upper_mark_eV": -1.8}, "Sn 5p": {"electrons_per_atom": 2.0, "centre_eV": -3.83, "lower_mark_eV": -10.8, "upper_mark_eV": -1.0}, "As 4s": {"electrons_per_atom": 1.7, "centre_eV": -10.5, "lower_mark_eV": -12.5, "upper_mark_eV": -4.9}, "As 4p": {"electrons_per_atom": 3.5, "centre_eV": -2.92, "lower_mark_eV": -7.0, "upper_mark_eV": -0.9}, "N 2p": {"electrons_per_atom": 3.0, "centre_eV": -7.53, "lower_mark_eV": -9.4, "upper_mark_eV": -6.3}}, "states_at_the_fermi_level_per_eV_per_atom": 0.16, "mean_states_per_eV_per_atom_in_ranges_from_the_fermi_level": {"−1.5 to 0 eV": 0.32, "−0.3 to 0 eV": 0.16, "0 to 0.3 eV": 0.16, "0 to 1.5 eV": 0.21}, "shares_at_the_fermi_level_percent": {"As 4p": 36, "Sn 5p": 34, "Sn 5s": 21, "As 4s": 4, "N 2p": 1, "the rest": 3}, "states_at_the_fermi_level_per_eV_per_atom_of_its_element": {"Sn 5s": 0.1, "Sn 5p": 0.17, "As 4s": 0.022, "As 4p": 0.18, "N 2p": 0.003}}, "ground_state": {"method": "r²SCAN+rVV10", "program": "our DFT code", "energy_above_hull_meV_per_atom": 105, "magnetic_order": "none"}, "notes_on_the_results": {"notes": ["What a shell has below the lowest energy that is counted, as in the 2s bands of N, O and F, is left out, so its count can be short. That limit may run through a band here, so the marks and centres of Sn 5p may depend on it.", "Within 1.5 eV of the Fermi level the density of states, per eV and atom and averaged over about 0.1 eV, is highest (0.58) at the lower end of that range. Within 1.5 eV of the Fermi level it is lowest (0.15) at +0.05 eV."]}, "run_times": {"this_property": ["Our DFT code, r²SCAN+rVV10 single point with density of states (12 atoms, 180 k-points, 1,071-point k-mesh for the density of states): 45 s on 16 vCPUs (AMD EPYC)."]}}